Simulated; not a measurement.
{"formula": "Tl3CrS3", "space_group": "P2_1/m", "property": "magnetic ordering temperature, exchange couplings and magnons", "method": {"name": "r²SCAN+rVV10 fit to collinear orders' energies, with a classical Monte Carlo", "program": "The DFT code and UppASD 6.0.2", "known_error": "On insulators in our tests, it came within a quarter of the measured ordering temperature for 8 of 17, and was mostly too high."}, "notes": ["These values belong to the calculated collinear order, which may well not be the real one, and another order would have others.", "The couplings are from the energies of collinear orders, with the relaxed crystal held. 12 runs were made, in cells of up to 28 atoms. The k-meshes have 30 to 60 points.", "The Curie–Weiss temperature is much rougher than an ordering temperature, and can have the wrong sign where couplings compete.", "A coupling's neighbours are the number of such pairs that an atom of its first site has, on average.", "With the same couplings, quantum spins S would have mean-field and Curie–Weiss temperatures (S + 1)/S times as large as these classical ones.", "For Cr, Mn, Fe and Ni, r²SCAN's couplings are about 1.2 to 2.2 times too strong (judging by Alaei et al., arXiv:2504.15764). Classical spins order too low, which partly hides that in the temperature.", "The values leave out spin–orbit coupling.", "The remaining notes are on the crystal's structure and ground state.", "Without a U, the gap in r²SCAN+rVV10 of a compound with moments on an open d shell can be several times too narrow.", "r²SCAN+rVV10 can choose the wrong magnetic order, or give one to a crystal that really has none."], "caution": "Some of these results are doubtful; see the notes after them.", "values": {"neel_temperature_K": null, "mean_field_temperature_K": 212, "curie_weiss_temperature_K": 212, "model_keeps_the_order": true, "magnon_bandwidth_meV": 58, "mean_spins_with_what_they_induce_μB": {"Cr": 3.0}, "chief_couplings": [{"pair": "Cr–Cr", "distance_Å": 3.6, "neighbours": 2, "J_meV": 12.8}, {"pair": "Cr–Cr", "distance_Å": 3.71, "neighbours": 2, "J_meV": 14.6}]}, "measured": ["Measured on Tl3CrS3 (phase not stated): Curie-Weiss temperature 55.3 K (powder, magnetic susceptibility)."], "structure": {"cell": {"a": 8.212, "b": 3.708, "c": 11.001, "beta": 91.56}, "sites": [["Tl", "2e", 0.1116, 0.25, 0.3526], ["Tl", "2e", 0.1429, 0.25, 0.8696], ["Tl", "2e", 0.6587, 0.25, 0.8798], ["Cr", "2e", 0.6092, 0.25, 0.3882], ["S", "2e", 0.1902, 0.25, 0.6057], ["S", "2e", 0.5849, 0.25, 0.6051], ["S", "2e", 0.5973, 0.25, 0.1643]], "relaxed_in": "r²SCAN+rVV10", "starting_structure": "a calculated one from the Alexandria database"}, "ground_state": {"method": "r²SCAN+rVV10", "program": "dft", "energy_above_hull_meV_per_atom": 10, "magnetic_order": "antiferromagnetic", "kind_of_order_is_decided_in_this_method": false}, "notes_on_the_results": {"notes": ["They are fitted to E = −Σ J e·e over pairs of unit vectors, so a positive J favours parallel spins. There are 4 couplings, out to 8.9 Å, which take in those of longer bonds. Of the couplings, 2 are too small to tell from none, and taken as none. The fit has no separate term for 2 bonds within that reach, the shortest at 6.36 Å, so their couplings are either missing or taken in by others. The model lacks a coupling between spins two steps apart along a row of neighbours, at 7.4 Å, which no order in a merely doubled cell can show. The fit misses the energies by 0.70 meV per spin, where those energies span 42 meV per spin. So large a misfit could hide weak couplings that matter, so the results are rough.", "All of one atom's couplings add up to: Cr +54.7 meV.", "In the model this order is stable against every small turn, so no spiral, canting or other order lies lower. But the coupling that the model lacks, two steps along a row, can turn such an order into a spiral, and usually lowers the ordering temperature. So a spiral isn't ruled out for the crystal.", "In a classical Monte Carlo (UppASD) it orders at 6.9 K, against 212 K in mean field. Its couplings of over a twentieth of the strongest join the spins only into chains. The Monte Carlo's figure then rests on what little holds the order together, and on the shape of the sample that was simulated, so it isn't given as a value. Whether and where the real crystal orders would also depend on quantum fluctuations and on the anisotropy, which is left out.", "The magnons are from linear spin-wave theory without anisotropy, and a softer mode lies below the long waves, so no speed is given for them.", "The remaining notes are on the crystal's structure and ground state.", "The magnetic order is undecided, since the lowest states are too close to rank with confidence.", "The gap depends on the order: in r²SCAN+rVV10 and on the same k-points, another state, with a net moment of 3.0 μB per formula unit, has a gap that is 0.06 eV narrower."]}, "run_times": {"this_property": ["r²SCAN+rVV10 single point, 12 runs (spin-polarised): from 10 s to 66 s (both of those: 28 atoms, 36 k-points) on 16 vCPUs (Intel Xeon), summing to 5.3 min.", "UppASD, classical Heisenberg Monte Carlo temperature scan with the model's ground state and spin waves (4 spins and 8 couplings per cell, supercells of some thousands of spins): 21 s on 16 vCPUs (AMD EPYC).", "Together these used 91 vCPU-minutes."]}}